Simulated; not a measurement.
{"material": "amorphous SiO₂/largely crystalline HfO₂ with an oxide layer of 50% B and 50% Y", "family": "dipole layers between amorphous silica and largely crystalline hafnia", "design": {"dopant": "B", "codopant": "Y", "share": 50}, "added_cations_1e14_per_cm2": {"B": 3.63, "Y": 3.63}, "method": "Learned potentials made this structure. NEP89 quenched the two films, and PET-MAD relaxed them, and then, with every mass set to 25 u, melted the middle of the stack at 5000 K, held it at 3200 K for 4.5 ps, cooled it to 1400 K in 9 ps and then to 100 K, and relaxed it. r²SCAN at 500 eV (PAW, Γ point, dipole correction) then relaxed it for up to 12 steps, towards 0.12 eV/Å. Atoms tagged 0 stayed where the potentials put them, and those tagged 2 moved as one body. The undoped stacks' and crystalline oxides' values were calculated beforehand in the DFT code, with the same PAW files. A threshold shift is the vacuum step of a blank, which is the same stack with a layer of HfO₂, less this stack's.", "check_against_measurements": "This method missed its check: for six elements, differences between mean shifts were 0.32 V off, where 0.25 was allowed and predicting no change gives 0.44. That supports a large change's direction, and not its size. The other quantities are unchecked. No measured shift was compared for B. Measured with Y alone, in other stacks: −0.14 V for 0.1 nm of its oxide, and −0.22 V for 0.7 nm (Zheng et al., IEEE Transactions on Electron Devices, 2022).", "limits": "There is no silicon channel, gate metal or fixed charge, and the layer was put at the interface by hand. The potentials have no explicit long-range electrostatics. PET-MAD's energies favour large dipoles more than r²SCAN's do, so it probably exaggerates differences between layers. The slab's free faces can set its gap. The melt's height is fixed by an assumed volume for each oxide, which the added thickness mostly repeats.", "note": "This is one small glass. Its step scatters from glass to glass by 0.6 to 1.2 V, depending on the layer, so only the mean of many is a prediction. A state's shares are as the DFT code divides it among the atoms, and another division would give other shares.", "zero_of_the_shifts": "The blank only adds HfO₂ to HfO₂, which should shift nothing, yet its vacuum step lies 0.26 ± 0.05 V from that of the stack with no layer, for an unknown cause. So the zero of these shifts is unsure by about that much, and those from the blank were mostly more negative than the measured ones. This layer's mean shift is negative from the blank and positive from the stack with no layer, so the calculation doesn't show which way it moves a threshold.", "threshold_shift_of_all_cells_V": {"mean": -0.194, "standard_error": 0.08, "cells": 128, "mean_from_the_stack_with_no_layer": 0.071}, "r2SCAN": {"vacuum_step_hafnia_less_silica_eV": -2.559, "slab_gap_eV": 3.576, "highest_filled_state_shares": {"Si": 0.02, "O": 0.94, "Hf": 0.0, "Y": 0.03, "B": 0.0}, "lowest_empty_state_shares": {"Si": 0.0, "O": 0.4, "Hf": 0.6, "Y": 0.0, "B": 0.0}, "threshold_shift_V": 0.584, "largest_force_left_eV_per_angstrom": 0.097, "dopants": {"B": {"effective_coordination_number": 2.95, "oxygen_bond_angstrom": 1.374, "share_of_its_oxygens_on_Si": 0.0, "share_of_its_oxygens_on_Hf": 0.75}, "Y": {"effective_coordination_number": 4.47, "oxygen_bond_angstrom": 2.242, "share_of_its_oxygens_on_Si": 0.58, "share_of_its_oxygens_on_Hf": 0.53}}, "Si_O_Si_bridges": 42, "oxygens_on_one_Si": 12, "O_O_bonds": 0}, "structure_from_the_learned_potentials": {"cell_angstrom": [10.5, 10.5, 29.0], "elements": "Si Si O O O Si O Si Si O O Si O O Si O O O O O O Si O O Si Si Si Si O O O Si O O O O Si O Si O O O O O Si O O O Si O O Si O Si O O Si O O O Si O Si O O O O O Si O Si O O O O Hf O Hf O Hf O O Hf O Hf Hf O O Hf O O O Hf O Hf O Hf O O O Hf O Hf O Hf Hf O Hf O O O O O O O O O O O O Hf O O O O Hf Hf O O Hf O O O Hf Hf Hf O Hf O O Hf O O O Y O O O B O B Y Y O B O O O Y B O O O O", "tags": "01101100010001111011011010111101100111011111110010010011101000001100010021211111222212222112121221111122111221211121212122121212122221222111221111111111111111111111", "positions_angstrom": [[5.265, 9.789, 6.29], [7.531, 5.778, 9.329], [0.18, 6.558, 13.858], [4.364, 3.748, 6.695], [8.564, 5.24, 10.449], [1.218, 6.006, 12.732], [2.082, 4.79, 7.345], [4.171, 7.804, 8.303], [0.012, 1.104, 7.017], [1.055, 1.007, 12.014], [4.382, 6.175, 8.023], [0.307, 8.926, 6.025], [2.952, 1.602, 7.5], [5.864, 0.757, 15.163], [8.774, 9.325, 10.943], [9.052, 1.259, 12.724], [7.2, 6.488, 12.671], [5.263, 8.869, 7.667], [9.82, 2.942, 10.887], [8.788, 0.346, 10.356], [6.665, 4.502, 8.816], [3.572, 7.039, 11.262], [1.799, 2.941, 9.213], [0.81, 10.486, 6.129], [10.393, 0.216, 12.786], [8.231, 9.89, 6.262], [0.121, 10.06, 15.821], [6.496, 7.456, 11.598], [3.57, 5.421, 11.035], [10.493, 5.15, 17.768], [0.596, 0.721, 8.515], [8.716, 1.79, 11.121], [9.413, 3.618, 15.957], [3.448, 6.298, 5.654], [4.139, 8.991, 5.364], [7.302, 8.876, 11.493], [2.661, 1.191, 11.743], [7.364, 2.379, 10.466], [2.056, 1.378, 8.833], [2.196, 7.238, 12.116], [9.284, 8.269, 9.838], [0.435, 10.271, 14.222], [6.535, 6.82, 10.088], [4.728, 4.483, 13.289], [10.003, 4.498, 10.429], [3.084, 2.772, 11.892], [1.498, 8.148, 5.234], [10.365, 4.466, 8.822], [0.064, 3.659, 17.014], [6.758, 9.815, 5.604], [2.825, 8.132, 7.445], [6.19, 3.212, 9.717], [8.307, 6.558, 8.115], [2.994, 7.885, 5.837], [3.734, 7.881, 9.861], [2.801, 0.752, 10.138], [4.04, 4.082, 11.838], [8.932, 0.849, 6.654], [9.881, 9.332, 12.117], [9.318, 9.075, 5.336], [3.603, 5.219, 6.915], [0.397, 2.699, 6.906], [4.455, 2.186, 7.302], [5.073, 0.924, 6.464], [5.335, 3.659, 10.977], [0.478, 5.314, 11.417], [5.297, 2.321, 8.7], [10.45, 8.149, 7.444], [1.056, 3.74, 8.015], [4.923, 7.557, 12.057], [9.045, 8.014, 8.273], [8.076, 9.159, 7.695], [2.049, 5.779, 23.706], [2.054, 9.966, 20.084], [9.044, 5.779, 23.703], [7.212, 6.185, 19.551], [5.593, 9.94, 20.052], [5.591, 8.823, 18.198], [5.592, 5.224, 15.722], [7.298, 0.834, 19.692], [9.038, 2.969, 23.762], [2.043, 0.528, 23.712], [0.295, 1.82, 23.34], [0.299, 0.567, 21.756], [0.328, 1.004, 19.723], [9.051, 9.658, 22.243], [9.049, 0.53, 23.714], [0.295, 3.293, 21.954], [3.796, 7.069, 23.338], [3.436, 0.299, 12.836], [7.627, 2.782, 18.694], [5.546, 8.218, 23.765], [5.587, 3.423, 18.377], [5.542, 0.528, 23.699], [1.97, 8.912, 18.32], [7.304, 0.561, 21.756], [2.047, 4.406, 22.235], [8.838, 4.473, 19.989], [3.879, 4.74, 18.131], [5.618, 4.735, 20.072], [6.607, 5.063, 13.886], [0.238, 10.133, 18.319], [9.042, 4.404, 22.236], [7.282, 5.815, 21.756], [0.336, 6.18, 19.532], [3.781, 6.14, 19.6], [1.651, 3.7, 16.529], [5.539, 4.408, 22.239], [2.049, 2.971, 23.763], [1.99, 4.733, 19.995], [2.046, 8.221, 23.764], [0.304, 7.616, 18.032], [2.118, 1.957, 19.933], [9.086, 2.058, 20.232], [7.301, 8.539, 21.953], [0.29, 2.63, 18.298], [5.542, 5.776, 23.717], [8.958, 9.963, 20.084], [3.784, 0.559, 21.751], [3.887, 2.222, 18.145], [5.547, 9.65, 22.235], [5.539, 2.969, 23.763], [2.122, 4.887, 13.46], [3.797, 8.535, 21.945], [9.043, 7.148, 19.786], [3.791, 1.819, 23.332], [2.324, 3.384, 18.477], [3.793, 3.283, 21.938], [6.807, 5.156, 17.775], [7.296, 7.068, 23.34], [0.299, 8.539, 21.943], [0.301, 5.816, 21.751], [7.289, 3.289, 21.944], [9.037, 8.8, 18.342], [0.299, 7.072, 23.334], [2.048, 9.657, 22.237], [3.801, 5.812, 21.754], [3.865, 0.805, 19.671], [5.485, 7.297, 19.672], [7.337, 7.664, 18.025], [7.292, 1.822, 23.334], [9.051, 8.219, 23.766], [9.6, 8.774, 16.18], [7.769, 5.942, 15.637], [9.914, 6.573, 15.78], [3.678, 7.478, 17.878], [7.25, 10.176, 18.047], [6.13, 2.642, 16.524], [3.876, 7.501, 16.436], [2.061, 7.267, 19.77], [5.3, 1.893, 15.682], [3.749, 10.428, 14.89], [3.338, 4.557, 15.134], [4.788, 8.516, 16.146], [8.57, 3.179, 19.597], [3.996, 2.187, 15.392], [7.521, 3.435, 13.813], [9.736, 0.86, 16.156], [8.079, 1.958, 15.254], [6.742, 5.495, 16.425], [3.813, 10.007, 18.151], [5.59, 1.964, 19.861], [3.157, 6.707, 15.67], [1.703, 9.698, 16.306]]}, "structure_after_r2SCAN": {"cell_angstrom": [10.5, 10.5, 29.0], "elements": "Si Si O O O Si O Si Si O O Si O O Si O O O O O O Si O O Si Si Si Si O O O Si O O O O Si O Si O O O O O Si O O O Si O O Si O Si O O Si O O O Si O Si O O O O O Si O Si O O O O Hf O Hf O Hf O O Hf O Hf Hf O O Hf O O O Hf O Hf O Hf O O O Hf O Hf O Hf Hf O Hf O O O O O O O O O O O O Hf O O O O Hf Hf O O Hf O O O Hf Hf Hf O Hf O O Hf O O O Y O O O B O B Y Y O B O O O Y B O O O O", "tags": "01101100010001111011011010111101100111011111110010010011101000001100010021211111222212222112121221111122111221211121212122121212122221222111221111111111111111111111", "positions_angstrom": [[5.265, 9.789, 6.29], [7.492, 5.806, 9.307], [0.113, 6.77, 13.708], [4.364, 3.748, 6.695], [8.523, 5.3, 10.439], [1.163, 6.165, 12.624], [2.082, 4.79, 7.345], [4.171, 7.804, 8.303], [0.012, 1.104, 7.017], [0.998, 1.083, 11.865], [4.382, 6.175, 8.023], [0.307, 8.926, 6.025], [2.952, 1.602, 7.5], [5.885, 1.032, 15.01], [8.717, 9.421, 10.865], [9.017, 1.352, 12.691], [7.232, 6.688, 12.545], [5.263, 8.869, 7.667], [9.778, 3.035, 10.893], [8.806, 0.448, 10.302], [6.665, 4.502, 8.816], [3.535, 7.132, 11.219], [1.793, 2.939, 9.213], [0.81, 10.486, 6.129], [10.359, 0.302, 12.674], [8.231, 9.89, 6.262], [0.131, 10.356, 15.66], [6.45, 7.593, 11.479], [3.504, 5.521, 10.971], [10.473, 5.482, 17.528], [0.596, 0.721, 8.515], [8.687, 1.876, 11.09], [9.318, 3.928, 15.766], [3.448, 6.298, 5.654], [4.139, 8.991, 5.364], [7.2, 9.037, 11.335], [2.615, 1.3, 11.676], [7.298, 2.422, 10.512], [2.056, 1.378, 8.833], [2.146, 7.383, 12.022], [9.269, 8.316, 9.835], [0.479, 10.379, 14.075], [6.477, 6.877, 10.008], [4.692, 4.638, 13.18], [9.966, 4.573, 10.4], [2.996, 2.889, 11.844], [1.498, 8.148, 5.234], [10.365, 4.466, 8.822], [0.001, 3.977, 16.78], [6.758, 9.815, 5.604], [2.825, 8.132, 7.445], [6.155, 3.236, 9.705], [8.307, 6.558, 8.115], [2.994, 7.885, 5.837], [3.722, 7.968, 9.836], [2.84, 0.783, 10.122], [3.974, 4.181, 11.762], [8.932, 0.849, 6.654], [9.765, 9.415, 12.096], [9.318, 9.075, 5.336], [3.603, 5.219, 6.915], [0.397, 2.699, 6.906], [4.455, 2.186, 7.302], [5.073, 0.924, 6.464], [5.252, 3.729, 10.908], [0.442, 5.43, 11.34], [5.297, 2.321, 8.7], [10.45, 8.149, 7.444], [1.056, 3.74, 8.015], [4.896, 7.624, 12.015], [9.045, 8.014, 8.273], [8.076, 9.159, 7.695], [2.005, 6.195, 23.47], [2.031, 10.353, 19.861], [9.001, 6.195, 23.467], [7.175, 6.567, 19.322], [5.56, 10.335, 19.826], [5.586, 9.192, 17.969], [5.552, 5.474, 15.555], [7.264, 1.229, 19.459], [8.994, 3.385, 23.526], [2.0, 0.944, 23.476], [0.252, 2.236, 23.104], [0.256, 0.983, 21.52], [0.281, 1.383, 19.486], [9.007, 10.074, 22.007], [9.006, 0.946, 23.478], [0.251, 3.709, 21.718], [3.753, 7.484, 23.102], [3.383, 0.442, 12.789], [7.586, 3.173, 18.494], [5.502, 8.634, 23.529], [5.544, 3.789, 18.13], [5.498, 0.944, 23.463], [1.948, 9.248, 18.134], [7.261, 0.977, 21.52], [2.004, 4.822, 21.999], [8.808, 4.866, 19.763], [3.821, 5.096, 17.893], [5.565, 5.13, 19.843], [6.576, 5.269, 13.71], [0.203, 10.483, 18.111], [8.998, 4.82, 22.0], [7.239, 6.231, 21.52], [0.298, 6.534, 19.297], [3.745, 6.507, 19.354], [1.588, 3.98, 16.305], [5.496, 4.824, 22.003], [2.005, 3.387, 23.527], [1.943, 5.106, 19.768], [2.003, 8.637, 23.528], [0.289, 7.958, 17.831], [2.069, 2.333, 19.704], [9.052, 2.451, 20.027], [7.257, 8.955, 21.717], [0.215, 2.974, 18.084], [5.498, 6.192, 23.481], [8.92, 10.36, 19.864], [3.741, 0.975, 21.515], [3.83, 2.595, 17.919], [5.504, 10.066, 21.999], [5.495, 3.385, 23.527], [2.056, 5.068, 13.382], [3.754, 8.951, 21.71], [9.014, 7.523, 19.57], [3.748, 2.235, 23.096], [2.264, 3.747, 18.252], [3.75, 3.699, 21.702], [6.776, 5.519, 17.578], [7.252, 7.484, 23.104], [0.256, 8.955, 21.707], [0.257, 6.232, 21.515], [7.245, 3.705, 21.708], [9.014, 9.159, 18.141], [0.256, 7.488, 23.098], [2.005, 10.073, 22.001], [3.757, 6.228, 21.518], [3.825, 1.182, 19.424], [5.441, 7.685, 19.432], [7.318, 8.02, 17.8], [7.248, 2.238, 23.098], [9.008, 8.635, 23.53], [9.557, 9.122, 16.029], [7.712, 6.237, 15.418], [9.826, 6.896, 15.579], [3.603, 7.814, 17.656], [7.231, 10.541, 17.834], [6.125, 2.944, 16.34], [3.871, 7.805, 16.225], [2.027, 7.63, 19.586], [5.308, 2.17, 15.512], [3.751, 10.691, 14.809], [3.325, 4.812, 15.0], [4.806, 8.813, 15.967], [8.54, 3.566, 19.382], [3.997, 2.439, 15.237], [7.499, 3.656, 13.574], [9.814, 1.209, 15.897], [8.089, 2.2, 14.992], [6.699, 5.802, 16.22], [3.797, 10.366, 17.914], [5.546, 2.347, 19.621], [3.208, 6.997, 15.436], [1.701, 9.996, 16.165]]}, "run_times": ["melt and quench of 2 cells with the learned potential PET-MAD, 64 runs (164 atoms): 2,114 to 5,485 s each on 4 vCPUs (AMD EPYC, Intel Xeon).", "r²SCAN relaxation, 128 runs (164 atoms): 118 to 1,173 s each on 16 vCPUs (AMD EPYC, Intel Xeon).", "HSE06 single point, 4 runs (164 atoms): 602 to 1,145 s each on 16 vCPUs (Intel Xeon)."]}